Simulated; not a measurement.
{"formula": "MnTe6O13", "space_group": "R-3", "property": "dielectric response", "method": {"name": "r²SCAN+U (U = 1.7 eV on Mn) finite displacements for the vibrations and the Born charges, by forces and Berry phases, and HSE06 perturbation theory for the electronic permittivity, at 0 K, in its magnetic order", "program": "dft", "known_error": "In our tests of this method on magnetic insulators in which HSE06 gave a value, most of them with a U, the electronic permittivity was typically 5% from the measured one (12 crystals, whose mean errors reached 10%), and the static one typically 7% (15, many measured at room temperature, whose mean errors reached 21%)."}, "notes": ["Perturbation theory here doesn't take r²SCAN with spin, so the electronic permittivity is HSE06's, on the same structure.", "The indices and the reflectance, at normal incidence, hold well below the gap and above the vibrations, and the polarisability is by Clausius and Mossotti's relation. A single permittivity is a mean over directions, and the single index and the reflectance follow from the mean electronic permittivity. The principal indices are listed lowest first, and the birefringence is their spread.", "Tensors have x along a and y in the plane of a and b, and a Born tensor is that of the atom at its site's listed position, with a row for each direction of the field. An element's sites are numbered in the structure's order.", "The listed frequencies are harmonic, at Γ and transverse, with each degenerate set given once. Stability away from Γ wasn't calculated.", "The values leave out spin–orbit coupling.", "The remaining notes are on the crystal's structure and ground state.", "In our tests on oxides of divalent Mn or Ni, the gap in r²SCAN with a U was mostly too narrow, by up to 1.8 eV.", "r²SCAN+U can choose the wrong magnetic order, or give one to a crystal that really has none."], "values": {"static_permittivity": 25.4, "electronic_permittivity": 4.55, "ionic_permittivity": 20.8, "refractive_index": 2.13, "principal_refractive_indices": [2.049, 2.174, 2.174], "birefringence": 0.125, "reflectance_below_the_gap": 0.131, "electronic_polarisability_Å3_per_formula_unit": 38.3, "static_permittivity_tensor": [[32.4, 0, 0], [0, 32.4, 0], [0, 0, 11.3]], "electronic_permittivity_tensor": [[4.73, 0, 0], [0, 4.73, 0], [0, 0, 4.2]], "born_charges_e": [{"site": "Mn", "mean": 2.68, "tensor": [[2.68, -0.02, 0], [0.02, 2.68, 0], [0, 0, 2.68]]}, {"site": "Te1", "mean": 4.55, "tensor": [[5.62, -0.83, 0.38], [-0.94, 4.7, -2.03], [-0.56, -0.66, 3.34]]}, {"site": "Te2", "mean": 4.34, "tensor": [[3.31, -0.05, 0.72], [-0.02, 5.47, -0.83], [0.08, -0.28, 4.24]]}, {"site": "O1", "mean": -2.85, "tensor": [[-3.82, -0.94, 0], [0.94, -3.82, 0], [0, 0, -0.9]]}, {"site": "O2", "mean": -2.35, "tensor": [[-1.38, -0.48, 0.22], [-0.2, -4.17, 0.15], [0.49, 1.11, -1.5]]}, {"site": "O3", "mean": -2.03, "tensor": [[-1.44, -0.15, 0.13], [-0.25, -2.01, 0.91], [0.08, -0.13, -2.65]]}, {"site": "O4", "mean": -2.39, "tensor": [[-4.26, -0.67, -0.06], [-0.92, -1.6, 0.08], [-0.42, 0.26, -1.31]]}, {"site": "O5", "mean": -2.07, "tensor": [[-2.09, 1.0, 0.78], [0.51, -1.4, -0.09], [-0.12, -0.59, -2.72]]}], "infrared_active_frequencies_cm-1": [54, 71, 75, 81, 91, 92, 112, 132, 147, 162, 165, 188, 196, 210, 210, 223, 231, 250, 273, 273, 283, 310, 331, 349, 352, 361, 373, 436, 478, 485, 559, 582, 605, 641, 708, 732, 772, 786], "permittivity_that_each_adds": [1.27, 0.1, 5.42, 0.19, 0.49, 0.16, 0.27, 1.99, 0.18, 1.66, 0.48, 0.02, 1.28, 0.17, 0.0, 2.73, 0.13, 0.09, 0.58, 0.01, 0.0, 1.7, 0.17, 0.32, 0.08, 0.01, 0.0, 0.01, 0.01, 0.03, 0.21, 0.46, 0.3, 0.1, 0.14, 0.01, 0.04, 0.01], "other_optical_frequencies_cm-1": [53, 75, 81, 90, 118, 118, 134, 135, 148, 161, 164, 165, 174, 199, 200, 223, 238, 240, 254, 269, 285, 291, 307, 310, 350, 361, 393, 395, 424, 445, 491, 499, 571, 630, 652, 663, 716, 717, 759, 767], "highest_polar_longitudinal_frequency_cm-1": 796}, "structure": {"cell": {"a": 10.28, "c": 19.419}, "sites": [["Mn", "6c", 0, 0, 0.2435], ["Te", "18f", 0.0604, 0.231, 0.9083], ["Te", "18f", 0.0839, 0.2372, 0.4032], ["O", "6c", 0, 0, 0.4098], ["O", "18f", -0.0006, 0.7481, 0.4461], ["O", "18f", 0.0492, 0.1962, 0.8141], ["O", "18f", 0.0537, 0.1816, 0.0711], ["O", "18f", 0.0884, 0.8819, 0.3077]], "relaxed_in": "r²SCAN+U (U = 1.7 eV on Mn)", "starting_structure": "a measured one from the Crystallography Open Database"}, "ground_state": {"method": "r²SCAN+U", "program": "dft", "energy_above_hull_meV_per_atom": 0, "magnetic_order": "antiferromagnetic"}, "notes_on_the_results": {"notes": ["Of the 20.8 that the ions add to the mean permittivity, 5.42 comes from the vibration at 75 cm⁻¹ (kinetic energy 70% Te and 28% O), 2.73 from that at 223 cm⁻¹ (85% O and 12% Te) and 1.99 from that at 132 cm⁻¹ (46% Te, 35% O and 19% Mn). The lowest vibration that adds 0.1 or more is at 54 cm⁻¹ (89% Te and 10% O), and adds 1.27. The polar vibrations' mean frequency, weighted by what each adds and taken over inverse squares, is 105 cm⁻¹.", "The lowest optical vibration's kinetic energy is 86% Te and 14% O, and the highest one's 92% O.", "The structure's symmetry forbids piezoelectricity.", "For comparison, the crystal was relaxed again and calculated wholly in PBEsol, with a U of 3.9 eV on Mn. Its volume there is 2.8% smaller. Its gap on the k-mesh is then 2.60 eV. That gives a mean electronic permittivity of 5.57 and a static one of 25.6, with the lowest vibration at 52 cm⁻¹. That relaxation, and any run in PBEsol with phonons or Berry phases, count in this record's times, but not in its values."]}, "run_times": {"this_property": ["r²SCAN+U finite-difference Γ-point phonons with their ground state (40 atoms, 3×3×3 k-mesh, spin-polarised): 48 min on 16 vCPUs (Intel Xeon).", "r²SCAN+U single point with Berry-phase polarisation, 41 runs (40 atoms, 4×4×4 k-mesh, spin-polarised): 88 s to 4.5 min each on 16 vCPUs (Intel Xeon), summing to 96 min.", "HSE06 single point (40 atoms, 9 k-points, spin-polarised): 2.9 min on 16 vCPUs (Intel Xeon).", "HSE06 DFPT permittivity and Born charges with their ground state (40 atoms, 9 k-points, further k-points of its own for the field's response, spin-polarised): 16 min on 32 vCPUs (Intel Xeon).", "PBEsol+U single point, 2 runs (40 atoms, spin-polarised): 18 s (3×3×3 k-mesh) and 33 s (81 k-points) on 16 vCPUs (AMD EPYC).", "PBEsol+U relaxation (40 atoms, 3×3×3 k-mesh, spin-polarised, 8 steps): 37 s on 16 vCPUs (AMD EPYC).", "PBEsol+U single point with band energies, 3 runs (40 atoms, 81 k-points, spin-polarised): from 82 s (bands at 36 k-points) to 2.3 min (bands at 57 k-points) on 16 vCPUs (AMD EPYC), summing to 5.2 min.", "PBEsol+U DFPT Γ-point phonons, permittivity and Born charges with their ground state (40 atoms, 3×3×3 k-mesh, further k-points of its own for the field's response, spin-polarised): 14 min on 16 vCPUs (Intel Xeon).", "Together these used 53 vCPU-hours."]}}